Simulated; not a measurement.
{"formula": "In2GaF5", "space_group": "C2/c", "property": "Bader charges", "method": {"name": "r²SCAN+rVV10, with Bader's analysis of the density", "program": "our DFT code", "known_error": "In our tests on over 100 crystals, our DFT code's and VASP's mean charges of an element differed by 0.01 e in the median, and by about 0.3 e at most, in perchlorates, where our DFT code's match a calculation with all the electrons."}, "notes": ["A Bader charge is not an oxidation state: in a salt it's usually smaller, and in an alloy it also counts how the atoms share the space.", "Our own script averages the atoms' charges, and gives any maximum of the density on a bond between two like atoms of a non-metal or metalloid to those atoms.", "The remaining notes are on the crystal's structure and ground state.", "The gap of a halide in r²SCAN+rVV10 is typically 25 to 35% too narrow, by our tests."], "caution": "The crystal's structure or ground state is in some doubt; see the notes after the results.", "structure": {"cell": {"a": 17.785, "b": 4.967, "c": 7.229, "beta": 123.61}, "sites": [["In", "8f", 0.1591, 0.5361, 0.5122], ["Ga", "4a", 0, 0, 0], ["F", "4e", 0, 0.8447, 0.25], ["F", "8f", 0.062, 0.3107, 0.1622], ["F", "8f", 0.111, 0.1574, 0.6039]], "relaxed_in": "r²SCAN+rVV10", "starting_structure": "a calculated one from the Alexandria database"}, "values": {"mean_charges_e": {"In": 0.89, "Ga": 2.19, "F": -0.79}, "mean_basin_volumes_Å3": {"In": 29.2, "Ga": 6.5, "F": 13.6}}, "ground_state": {"method": "r²SCAN+rVV10", "program": "our DFT code", "energy_above_hull_meV_per_atom": 35, "magnetic_order": "none"}, "notes_on_the_results": {"notes": ["The remaining notes are on the crystal's structure and ground state.", "The crystal's relaxation moved far from the starting structure."]}, "run_times": {"this_property": ["Our DFT code, r²SCAN+rVV10 single point with Bader charges (16 atoms, 160 k-points): 12 s on 16 vCPUs (AMD EPYC)."]}}